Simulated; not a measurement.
{"formula": "Rb2NaHoF6", "space_group": "I4/m", "property": "self-trapping of a carrier as a small polaron", "of": {"carrier": "electron"}, "method": {"name": "r²SCAN supercell at one k-point, searched from several distortions in PBEsol, with the carrier's self-interaction avoided by taking its energy from an orbital of the distorted, neutral cell and its forces from a run with a twentieth of it", "program": "VASP 6.6.1, with our DFT code for the permittivities", "known_error": "In 34 cases in oxides and halides, of which only three were free holes, it agreed with measurement on whether a carrier traps itself."}, "notes": ["A starting distortion around a single atom was calculated for Rb, and for no other element. The 4f shell of Ho is frozen, so the electron can't go into it here. If it does in the real crystal, it is trapped more deeply.", "Only a few of the crystal's bonds and sites were distorted, so a trap elsewhere isn't ruled out.", "The remaining notes are on the crystal's structure and ground state.", "Ho is calculated as trivalent, with its 4f electrons held in the core, so their moment and levels are left out. Its PAW file is pslibrary's, regenerated with an added f projector that was set by agreement with VASP.", "The gap in r²SCAN is usually too narrow, but the 4f levels that are left out, above all Pr's and Tb's, can really lie inside a wide gap, and make the real one narrower still."], "structure": {"cell": {"a": 6.21, "c": 8.842}, "sites": [["Rb", "4d", 0, 0.5, 0.25], ["Na", "2a", 0, 0, 0], ["Ho", "2b", 0, 0, 0.5], ["F", "4e", 0, 0, 0.2569], ["F", "8h", 0.2311, 0.2824, 0]], "relaxed_in": "r²SCAN", "starting_structure": "a calculated one from the Materials Project"}, "values": {"trapping_energy_eV": 0.0}, "ground_state": {"method": "r²SCAN", "program": "our DFT code", "energy_above_hull_meV_per_atom": 0, "magnetic_order_without_4f_moments": "none"}, "notes_on_the_results": {"notes": ["The supercell has 60 atoms, and its images lie 10.8 Å apart. In that cell, at one mean-value k-point, away from Γ, VASP relaxed one starting distortion with PBEsol, in which it never bound the electron, and then that one with r²SCAN. In r²SCAN, at that k-point, the undistorted cell's lowest empty orbital is 62% on Rb, 21% on F and 12% on Ho, counting only what lies within spheres about the atoms, which would miss much of it if it is s-like.", "No self-trapped electron was found. From the likeliest starting structure it spread too far to count as localised in both functionals, even when the forces that it exerts on the atoms were artificially increased. So the trapping energy is given as 0. A large polaron, wider than the cell, isn't ruled out."]}, "run_times": {"this_property": ["Our DFT code, r²SCAN single point (10 atoms, 4×4×4 k-mesh): 11 s on 4 vCPUs (Intel Xeon).", "Our DFT code, r²SCAN DFPT Γ-point phonons, permittivity and Born charges with their ground state (10 atoms, 4×4×4 k-mesh): 1.8 min on 16 vCPUs (AMD EPYC).", "pydefect, finite-size charge corrections: 2 s on 4 vCPUs (Intel Xeon)."]}}